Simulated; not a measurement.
{"formula": "LaFeSi2", "space_group": "Cmcm", "property": "orbital make-up of the electronic states", "method": {"name": "r²SCAN, with Löwdin's projections of the states", "program": "our DFT code", "known_error": "In our tests on 61 crystals, our DFT code and VASP agreed within 0.05 eV on a centre and 1 point on a share nine times in ten, but another choice of orbitals often changes a share by 10 to 60% of itself, and typically moves a centre by 0.1 eV, or by 0.3 for an early metal's d and 0.7 for a metal's p."}, "notes": ["Our DFT code projects the states on free atoms' orbitals, made orthogonal by Löwdin's method, and our own script averages over energy, so counts and shares are approximate.", "A shell's centre is the mean energy of the middle 80% of its filled states, over all its element's atoms, and its marks are the means around their 10% and 90% points. Its count includes its share of the bonds, so a formally empty shell has one too.", "Energies are from the Fermi level, and states are counted down to −12 eV, or −17 for La 5d and Si 3p. A shell may have gaps between its marks, so its centre is a mean and needn't be a level. Weight in a distant band can pull a mark far out, and the centre too.", "Densities of states are of both spins, and are converged to about 5%, except beside narrow peaks and in dips. Those at the Fermi level are averaged over about 0.1 eV, so beside a steep edge they take in its tail.", "The rest of the states lies in shells that aren't named, such as most elements' outer s, or in no orbital, as between the atoms. Most metals' empty p shells aren't projected on, so their neighbours' counts and shares take in part of that weight.", "The d shell of La is wide enough to take in part of the neighbours' states, so its weight in the filled states and at the Fermi level can be too high.", "The f shell of La is empty in the free atom, so its count is mixed in from other states, and its weight in the filled states and at the Fermi level depends much on the projection.", "The remaining notes are on the crystal's structure and ground state.", "r²SCAN puts the magnetic metals Cr, Fe and Co too low in energy beside many of their compounds, so one that has been made can seem unstable, most of all where that element is among its competing phases.", "r²SCAN can give a metal moments that are too large, or that the real one lacks, and can choose the wrong order."], "caution": "The crystal's structure or ground state is in some doubt; see the notes after the results.", "structure": {"cell": {"a": 4.224, "b": 17.221, "c": 4.092}, "sites": [["La", "4c", 0, 0.1051, 0.25], ["Fe", "4c", 0, 0.7498, 0.25], ["Si", "4c", 0, 0.3158, 0.25], ["Si", "4c", 0, 0.4632, 0.25]], "relaxed_in": "r²SCAN", "starting_structure": "a calculated one from the Materials Project"}, "values": {"filled_shells": {"La 5d": {"electrons_per_atom": 2.4, "centre_eV": -2.67, "lower_mark_eV": -8.3, "upper_mark_eV": -0.5}, "La 4f": {"electrons_per_atom": 0.2, "centre_eV": -1.86, "lower_mark_eV": -5.7, "upper_mark_eV": -0.3}, "Fe 3d": {"electrons_per_atom": 6.8, "centre_eV": -2.33, "lower_mark_eV": -4.0, "upper_mark_eV": -0.5}, "Si 3p": {"electrons_per_atom": 2.9, "centre_eV": -3.37, "lower_mark_eV": -7.6, "upper_mark_eV": -1.1}}, "states_at_the_fermi_level_per_eV_per_atom": 0.39, "mean_states_per_eV_per_atom_in_ranges_from_the_fermi_level": {"−1.5 to 0 eV": 0.72, "−0.3 to 0 eV": 0.46, "0 to 0.3 eV": 0.48, "0 to 1.5 eV": 0.59}, "shares_at_the_fermi_level_percent": {"Fe 3d": 47, "La 5d": 21, "Si 3p": 17, "La 4f": 4, "the rest": 11}, "states_at_the_fermi_level_per_eV_per_atom_of_its_element": {"La 5d": 0.33, "La 4f": 0.066, "Fe 3d": 0.73, "Si 3p": 0.13}}, "ground_state": {"method": "r²SCAN", "program": "our DFT code", "energy_above_hull_meV_per_atom": 3, "magnetic_order": "antiferromagnetic"}, "notes_on_the_results": {"notes": ["Within 1.5 eV of the Fermi level the density of states, per eV and atom and averaged over about 0.1 eV, is highest (0.90) at −0.60 eV. Within 1.5 eV of the Fermi level it is lowest (0.39) at +0.05 eV.", "The remaining notes are on the crystal's structure and ground state.", "An estimate puts this formula's other structure higher. It rests on a stored DFT result in our DFT code's r²SCAN.", "In its magnetic order, a distortion strains the crystal by up to 0.8%, which is averaged out in the structure that is given."]}, "run_times": {"this_property": ["Our DFT code, r²SCAN single point with density of states (16 atoms, 144 k-points, 1,056-point k-mesh for the density of states, spin-polarised): 3.7 min on 16 vCPUs (Intel Xeon)."]}}